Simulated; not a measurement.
{"step": "MoOF4* → MoOF3* + F*", "covered_by": "C2H5*, 4 in the cell, or 3.6 a nm²", "face": "Mo(110)", "about": "Part of a network of reactions for the thermal atomic layer deposition of Mo on itself. The slab was cut from the crystal at rev-vdW-DF2's lattice (a = 3.149 Å), and is 6.7 Å thick, with its lowest 50% of atoms held. In rev-vdW-DF2's tests of this slab with Cl, CO and an adatom, a finer k-mesh than the energies' moved an energy of adsorption by up to 0.03 eV (1.5%), a wider cell (where the site was the same) by 0.02 eV (0.8%), and more held layers by 0.02 eV (0.9%), where the percentages are of those energies' mean size. ", "method": "Plane-wave PAW DFT in our DFT code. rev-vdW-DF2 made the structures and vibrations, from starts that learned potentials proposed, and r²SCAN+rVV10, optB88-vdW and RPBE are single points on those structures. optB88-vdW is close kin to rev-vdW-DF2, so their agreement shows little. RPBE has no dispersion, so it binds large fragments too weakly, to the slab and to each other. A star marks what is adsorbed. Energies are electronic, with no zero-point energy unless they say so. PET-MAD ran with D3 dispersion. The slab is Mo64, with its lowest 32 atoms held, in a cell of 1.12 nm² by 25 Å, with a dipole correction. Its k-mesh is 2×2 shifted for structures and 3×3 for energies, which are extrapolated from a Gaussian smearing of 0.2 eV. Each energy had a search for lower electronic states. rev-vdW-DF2's also tested for a magnet, and the other methods have spin only where it found one. In a bond or a structure the slab's atoms are marked (s) and the layer's (l), and z is from the slab's highest atom under the layer alone. Atoms count as bonded within 1.22 times the sum of their covalent radii plus 0.1 Å, and hollows of different stacking aren't told apart. Wavenumbers are with the slab held still, so by the reduced mass the stretch of a bond to one of its atoms is too low, by up to about half where that atom is much the lighter. The layer is held still too, so the stretch of a heavy atom's bond to one of its light atoms can be several times too low. The layer's copies are spectators, and whatever the equation names is added to them. Every structure has that same count, which stay whole on the slab but are arranged anew, and its energy is taken against the layer alone, as its own search arranged it, which needn't be the lowest way. What is added can squeeze the spectators into the rest of a small cell, which can cost more than on a wide face at this coverage. Only a metal atom that is added, bare or in a complex, may bond to spectators, and not if one of its ligands is their like. Any other bond to one counts as another species, and so as another step. Whether such a layer would form, or last at a process's temperature, isn't tested here. Each reactant and product is at its lowest found, in a cell of its own with the whole layer. But MoOF4* was sought by landing the free molecule, so a lower form may lie behind a barrier. A path may pass through such a form, and the values still count from the given one.", "the_layer_alone_in_rev-vdW-DF2": {"copies_by_their_bonds": {"C to 1 Mo; C to 3 Mo; H to 1 Mo (×3)": 4}}, "search": "The learned potential PET-MAD began 18 scans and 40 guesses with the bonds half made, tried tops in 80 further arrangements of the spectators, and refined the lowest. DFT tried 3 of its lowest paths, and a lower one may exist. Moves between sites, of the spectators too, are taken to be faster than the step.", "known_errors": ["Against 15 barriers of small molecules on Ru, Rh, Ir and NiAl, derived from measurements (three are those of functionals that match molecular beams, one of them RPBE), the mean absolute error was 0.41 eV (46% of the mean size) in rev-vdW-DF2, 0.50 (55%) in r²SCAN+rVV10, 0.35 (39%) in optB88-vdW and 0.16 (18%) in RPBE. On average rev-vdW-DF2 put the 7 from the gas 0.56 eV (77%) too low, the 5 splittings on the surface 0.29 eV (31%) too low and the 3 recombinations 0.28 eV (22%) too high. In rev-vdW-DF2, 29 differences between them of over 0.2 eV (0.87 on average) were 58% off, and 86% had the right sign. So rev-vdW-DF2 missed our pass mark (0.2 eV and 25%, with differences under 50% off and 85% right in sign). RPBE met it. Trends between faces are barely tested. No measured case had a halogen, a precursor or a large ligand, or was on Mo or a silicide.", "In all 26 whole reactions that were checked against tabulated enthalpies (of metal halides, carbonyls and RuO₄), all four methods put the way from the gaseous precursor to the film too far uphill, by a mean 1.6 to 1.9 eV a molecule (47% to 57% of the mean size). Their spread doesn't show this error, and how it's shared among the steps is unknown.", "That check is of clean faces. Among spectators only two values were checked, water's binding among O on Ru and CO's barrier to burning among O on Rh (with 0.44 of a layer, against the measured 0.5), and the mean absolute error was 0.18 eV (20% of the mean size) in rev-vdW-DF2, 0.33 (37%) in r²SCAN+rVV10, 0.18 (21%) in optB88-vdW and 0.27 (30%) in RPBE. These are too few for a pass.", "A lower arrangement may exist. A fragment that is no step's reactant has seldom had such a start.", "Of 161 random states and tops on covered faces, a search twice as long from another seed found one lower by over 0.1 eV for 29 (18%), by 1.12 eV at most, and only a higher one for 25. It found one for 1 of the 2 that had none.", "In 14 random cases with no spin in the narrower cells, VASP's r²SCAN+rVV10 gave the saddles' heights over their two ends within 0.008 eV of this program's on average (1.0% of their mean size), and 0.04 eV at worst."], "outcome": "The top is a saddle that was converged on DFT's forces, with a negative curvature along its mode. DFT relaxations from its two sides gave the structures before and after it. Those could stop at 0.05 eV/Å, so either may be a shelf and no true minimum.", "top_above_the_reactants_eV": {"covered": {"rev-vdW-DF2": 0.6, "r²SCAN+rVV10": 0.68, "optB88-vdW": 0.55, "RPBE": 0.44, "range": "0.24 eV, 42% of their mean size (0.13 eV without RPBE)"}, "clean": {"rev-vdW-DF2": 0.18, "r²SCAN+rVV10": 0.09, "optB88-vdW": 0.17, "RPBE": 0.37}}, "top_above_the_free_molecule_eV": {"covered": {"rev-vdW-DF2": -2.95, "r²SCAN+rVV10": -3.57, "optB88-vdW": -3.17, "RPBE": -0.97, "range": "2.60 eV, 98% of their mean size (0.62 eV without RPBE)", "signs": "agree"}, "clean": {"rev-vdW-DF2": -3.43, "r²SCAN+rVV10": -4.1, "optB88-vdW": -3.53, "RPBE": -1.64}}, "rise_of_the_top_from_the_clean_face_eV": {"rev-vdW-DF2": 0.48, "r²SCAN+rVV10": 0.53, "optB88-vdW": 0.36, "RPBE": 0.67, "range": "0.31 eV, 61% of their mean size (0.17 eV without RPBE)", "signs": "agree"}, "entrance": "PET-MAD pressed the molecule through the layer onto the slab and lifted it off in several ways, and DFT relaxed only the highest point of the lowest one or two, with the height of its centre held and springs that keep its bonds from stretching far, which can raise it. A point whose layer then moved by over 0.8 Å is passed over, so the easiest way in may be lower. It lay 5.1 Å from the slab, and at -0.83 eV against the free molecule in rev-vdW-DF2. So no clear barrier over the gas was seen, but the potential may hide one further in.", "rates": {"about": "By transition-state theory, at kT/h over the highest in free energy of the top and the two sides, with no tunnelling, diffusion or count of equivalent paths. Where two fragments meet, a constant is per site, and is to be multiplied by both coverages. The adsorbate's atoms vibrate harmonically on a rigid slab, with imaginary modes and those under 50 cm⁻¹ raised to that, which understates the entropy of what is loosely bound. They leave out the layer's own vibrations and the entropy of its arrangements. The products apart have no energy here, so no rise to them is counted.", "°C": [200, 300, 400], "forward": {"rev-vdW-DF2_zero_point_change_to_the_top_eV": -0.03, "rev-vdW-DF2_prefactor_over_the_top_at_300_°C_per_s": "2.5e+13", "log10_rate_constant_per_s": {"rev-vdW-DF2": [7.3, 8.4, 9.2], "r²SCAN+rVV10": [6.4, 7.7, 8.6], "optB88-vdW": [7.8, 8.8, 9.5], "RPBE": [9.0, 9.8, 10.4], "range": [2.6, 2.1, 1.8], "range_without_RPBE": [1.4, 1.1, 0.9]}}, "from_the_gas": {"about": "Of an ideal gas that is trapped at every collision, and then either leaves or takes this step, on 15 sites a nm². It assumes a free way to where the path begins, which may be a ready hole in the layer, so the real chance may be orders of magnitude lower.", "collisions_per_site_and_s_at_10_Pa": [5900.0, 5400.0, 4900.0], "log10_chance_per_collision_if_the_way_in_is_free": {"rev-vdW-DF2": [0.0, 0.0, 0.0], "r²SCAN+rVV10": [0.0, 0.0, 0.0], "optB88-vdW": [0.0, 0.0, 0.0], "RPBE": [0.0, 0.0, 0.0], "range": [0.0, 0.0, 0.0], "range_without_RPBE": [0.0, 0.0, 0.0]}}}, "in_rev-vdW-DF2": {"apart": {"MoOF4*": "Mo to 4 Mo; F to 1 Mo (×3); O to 3 Mo"}, "along_the_path": {"before": {"eV_against_the_top_on_the_structures_mesh": -0.07, "parting_Mo1–F4_Å": 2.14, "bonded": "Mo to 4 Mo; F to 1 Mo (×3); O to 2 Mo"}, "top": {"eV_against_the_top_on_the_structures_mesh": 0.0, "parting_Mo1–F4_Å": 2.42, "bonded": "Mo to 4 Mo; F to 1 Mo (×3); O to 2 Mo"}, "after": {"eV_against_the_top_on_the_structures_mesh": -0.58, "parting_Mo1–F4_Å": 3.29, "bonded": "Mo to 4 Mo; F to 1 Mo (×2); F to 2 Mo; O to 2 Mo"}}, "at_the_top": {"bonds_to_the_slab_Å": {"Mo1–Mo(s)": [2.63, 2.64, 2.73, 3.45], "F2–Mo(s)": [2.18], "F4–Mo(s)": [2.07], "F5–Mo(s)": [2.36], "O6–Mo(s)": [2.06, 2.27]}, "own_bonds_Å": {"Mo1–F2": 2.04, "Mo1–F3": 1.93, "Mo1–F4": 2.42, "Mo1–F5": 2.06, "Mo1–O6": 1.9}, "bader_charge_e": -2.19, "bader_charges_e": {"Mo1": 1.64, "F2": -0.7, "F3": -0.65, "F4": -0.71, "F5": -0.71, "O6": -1.05}, "work_function_eV": {"the_layer_alone": 3.19, "with_it": 4.14}, "wavenumbers_cm-1": "149i 53 80 94 114 131 180 192 201 234 277 316 397 405 414 472 524 588", "to_the_nearest_spectators_Å": ["F5–H(l) 2.09", "F2–H(l) 2.20", "F3–H(l) 2.21"], "structure_Å": "Mo1 0.00 0.00 2.04; F2 0.23 2.03 2.08; F3 0.88 0.14 3.75; F4 1.83 -1.58 1.96; F5 -0.78 -1.91 2.12; O6 -1.82 0.35 1.60; Mo(s) -2.32 1.48 -0.05; Mo(s) -1.35 -1.14 -0.04; Mo(s) 0.59 1.55 -0.01; Mo(s) 1.38 -0.99 0.02; H(l) -2.54 -2.64 2.98; H(l) 1.51 3.40 3.23; H(l) 2.89 0.84 3.17"}}, "doubts": ["Some of these results are doubtful; see the notes after them."], "notes_on_the_results": {"doubts": ["On PET-MAD 6 of 56 starts of MoOF4* broke up, so it may split where it reaches the slab, as most of those starts put it in a ready hole in the layer. Its state is only the lowest that stayed whole.", "On PET-MAD 55 of 112 starts of MoOF4* on the clean face broke up, so it may split as it lands. Its state is only the lowest that stayed whole."]}, "run_times": ["a search for a fragment's layers with the learned potential PET-MAD (141 atoms): 2,968 s on 16 vCPUs (AMD EPYC).", "anneals by molecular dynamics, and relaxations with a learned potential, and not DFT (92 atoms): 131 s on one shared H100.", "relaxations with a learned potential, and not DFT (92 atoms): 2 s on one shared H100.", "rev-vdW-DF2 relaxation of a slab in our DFT code, 4 runs (92 atoms): 65 to 97 s each on 16 vCPUs (AMD EPYC).", "rev-vdW-DF2 single point on a slab in our DFT code, with a search for lower electronic states, 3 runs (92 to 98 atoms): 41 to 1,010 s each on 16 vCPUs (AMD EPYC, Intel Xeon).", "a search for a fragment's poses with the learned potential PET-MAD (70 atoms): 1,180 s on 16 vCPUs (AMD EPYC).", "a search for a step's saddles with the learned potential PET-MAD, 2 runs (70 to 98 atoms): 605 to 1,139 s each on 16 vCPUs (AMD EPYC, Intel Xeon).", "a search for a fragment's poses among spectators with the learned potential PET-MAD (98 atoms): 972 s on 16 vCPUs (AMD EPYC).", "rev-vdW-DF2 search for a saddle and its ends in our DFT code, with the learned potential PET-MAD choosing the steps (98 atoms): 1,609 s on 16 vCPUs (AMD EPYC).", "r²SCAN+rVV10 single point on a slab in our DFT code, with a search for lower electronic states, 2 runs (92 to 98 atoms): 171 to 197 s each on 16 vCPUs (AMD EPYC).", "optB88-vdW single point on a slab in our DFT code, with a search for lower electronic states, 2 runs (92 to 98 atoms): 62 to 186 s each on 16 vCPUs (AMD EPYC, Intel Xeon).", "RPBE single point on a slab in our DFT code, with a search for lower electronic states, 2 runs (92 to 98 atoms): 38 to 46 s each on 16 vCPUs (AMD EPYC).", "rev-vdW-DF2 force constants of an adsorbate by finite differences in our DFT code (98 atoms): 580 s on 16 vCPUs (AMD EPYC)."]}